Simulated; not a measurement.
{"formula": "HoCuO3", "space_group": "Pbcm", "property": "orbital make-up of the electronic states", "method": {"name": "r²SCAN, with Löwdin's projections of the states", "program": "our DFT code", "known_error": "In our tests on 61 crystals, our DFT code and VASP agreed within 0.05 eV on a centre and 1 point on a share nine times in ten, but another choice of orbitals often changes a share by 10 to 60% of itself, and typically moves a centre by 0.1 eV, or by 0.3 for an early metal's d and 0.7 for a metal's p."}, "notes": ["Our DFT code projects the states on free atoms' orbitals, made orthogonal by Löwdin's method, and our own script averages over energy, so counts and shares are approximate.", "A shell's centre is the mean energy of the middle 80% of its filled states, over all its element's atoms, and its marks are the means around their 10% and 90% points. Its count includes its share of the bonds, so a formally empty shell has one too.", "What a shell has below the lowest energy that is counted, as in the 2s bands of N, O and F, is left out, so its count can be short.", "Energies are from the valence-band top, and states are counted down to −12 eV. A shell may have gaps between its marks, so its centre is a mean and needn't be a level. Weight in a distant band can pull a mark far out, and the centre too.", "The shares of the highest filled and the lowest empty state are means over any states that are degenerate with them. Those within 0.3 eV can differ, since a flatter band nearby can outweigh that state.", "The rest of the states lies in shells that aren't named, such as most elements' outer s, or in no orbital, as between the atoms. Most metals' empty p shells aren't projected on, so their neighbours' counts and shares take in part of that weight.", "The d shell of Ho is wide enough to take in part of the neighbours' states, so its weight in the filled states can be too high.", "The remaining notes are on the crystal's structure and ground state.", "Ho is calculated as trivalent, with its 4f electrons held in the core, so their moment and levels are left out. Its PAW file is pslibrary's, regenerated with an added f projector that was set by agreement with VASP.", "In our tests on oxides and fluorides of Cu or Ag that is beyond divalent, the gap in r²SCAN was typically 45 to 65% narrower than HSE06's, which may itself be too wide."], "caution": "The crystal's structure or ground state is in some doubt; see the notes after the results.", "values": {"filled_shells": {"Ho 5d": {"electrons_per_atom": 1.2, "centre_eV": -2.94, "lower_mark_eV": -5.0, "upper_mark_eV": -0.9}, "Cu 3d": {"electrons_per_atom": 9.0, "centre_eV": -3.03, "lower_mark_eV": -5.2, "upper_mark_eV": -1.0}, "O 2p": {"electrons_per_atom": 4.9, "centre_eV": -2.39, "lower_mark_eV": -5.0, "upper_mark_eV": -0.5}}, "shares_within_0.3_eV_of_the_valence_band_top_percent": {"O 2p": 86, "Cu 3d": 11, "Ho 5d": 1, "the rest": 2}, "shares_within_0.3_eV_of_the_conduction_band_bottom_percent": {"O 2p": 54, "Cu 3d": 37, "Ho 5d": 3, "the rest": 6}, "shares_of_the_highest_filled_state_percent": {"O 2p": 95, "Cu 3d": 4, "the rest": 1}, "shares_of_the_lowest_empty_state_percent": {"O 2p": 51, "Cu 3d": 39, "Ho 5d": 2, "the rest": 8}}, "structure": {"cell": {"a": 3.723, "b": 12.121, "c": 5.253}, "sites": [["Ho", "4d", 0.2439, 0.0818, 0.25], ["Cu", "4d", 0.4181, 0.8267, 0.25], ["O", "4c", 0.3391, 0.25, 0], ["O", "8e", 0.2453, 0.581, 0.5105]], "relaxed_in": "r²SCAN", "starting_structure": "a calculated one from the Alexandria database"}, "ground_state": {"method": "r²SCAN", "program": "our DFT code", "energy_above_hull_meV_per_atom": 9, "magnetic_order_without_4f_moments": "none"}, "notes_on_the_results": {"notes": ["The remaining notes are on the crystal's structure and ground state.", "Learned potentials relaxed some other structures of this formula and put them higher, and DFT didn't calculate them, so one may still be lower."]}, "run_times": {"this_property": ["Our DFT code, r²SCAN single point with density of states (20 atoms, 105 k-points, 825-point k-mesh for the density of states): 53 s on 16 vCPUs (Intel Xeon)."]}}